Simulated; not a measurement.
{"formula": "Rb3Ce3CrSe8", "space_group": "R-3m", "property": "plasma frequency and Fermi velocity", "method": {"name": "r²SCAN+rVV10", "program": "The DFT code and BoltzTraP2 26.3.1", "known_error": "In our tests on 28 metals, its plasma frequencies missed the measured ones by 13% in the median and were mostly too high, most of all in the magnets Fe and FeSn, at 1.7 and 2.6 times the measured."}, "notes": ["BoltzTraP2 interpolated the bands from 146 irreducible k-points. The sums over the Fermi surface are at 300 K, without spin–orbit coupling. The plasma frequency is Drude's, unscreened. All electrons are taken to have one mean free path λ, which isn't calculated. Correlations that make electrons heavier are left out.", "These are the figures of the magnetic order that is given, and can change much with that order.", "Where Ce's 4f states lie at the Fermi level, their correlation can make the real velocity and plasma frequency far lower.", "The remaining notes are on the crystal's structure and ground state.", "r²SCAN leaves the 4f electron of trivalent Ce at the Fermi level, which can make an insulator a metal. A partly filled 4f shell has several states in r²SCAN, and a calculation can end in one that is up to 0.1 eV per atom above the lowest.", "Without a U, r²SCAN+rVV10 can turn an insulating sulfide or selenide with moments into a metal, as r²SCAN did GaV₄S₈ in our tests, though most such metals had no gap in HSE06 either.", "r²SCAN+rVV10 can give a metal moments that are too large, or that the real one lacks, and can choose the wrong order."], "caution": "Some of these results are doubtful; see the notes after them.", "values": {"plasma_frequency_eV": 0.12, "rms_fermi_velocity_1e5_m_per_s": 0.11, "resistivity_times_mean_free_path_1e-16_ohm_m2": 540, "lowest_plasma_frequency_eV": 0.01, "highest_plasma_frequency_eV": 0.14, "resistivity_times_mean_free_path_along_best_axis_1e-16_ohm_m2": 366, "resistivity_times_mean_free_path_along_worst_axis_1e-16_ohm_m2": null, "spin_polarisation_of_current_percent": 100}, "structure": {"cell": {"a": 8.366, "c": 24.113}, "sites": [["Rb", "9d", 0.5, 0, 0.5], ["Ce", "9e", 0.5, 0, 0], ["Cr", "3a", 0, 0, 0], ["Se", "6c", 0, 0, 0.2654], ["Se", "18h", 0.1519, 0.8481, 0.0614]], "relaxed_in": "r²SCAN+rVV10", "starting_structure": "a calculated one from the Alexandria database"}, "ground_state": {"method": "r²SCAN+rVV10", "program": "dft", "energy_above_hull_meV_per_atom": 72, "magnetic_order": "ferromagnetic", "kind_of_order_is_decided_in_this_method": false}, "notes_on_the_results": {"notes": ["The plasma frequency is 0.14 eV in the ab plane and 0.01 along c, with a root mean square of 0.12.", "The resistivity times λ is 366 × 10⁻¹⁶ Ω m² in the ab plane and 11000 along c, with a harmonic mean of 540. A product of over 999 isn't given as a value, since it is only rough, and the k-mesh's noise can make it far too low.", "The mean plasma frequency is 0.12 eV for the majority spin and 0.00 eV for the minority spin, which add in squares. In these sums the two spins have 1.39 and 0.00 states per eV and atom. With one relaxation time, the current's spin polarisation is 100%, in favour of the majority spin.", "A plasma frequency under 0.2 eV may be mostly the k-mesh's noise.", "The remaining notes are on the crystal's structure and ground state.", "The magnetic order is undecided, since the lowest states are too close to rank with confidence.", "The ground state's Fermi level lies less than 0.1 eV above a gap of about 0.8 eV, with 2 electrons between them for every 15 atoms, and less than 0.1 eV below a gap of about 0.6 eV, with 1 hole between them for every 15 atoms."]}, "run_times": {"this_property": ["r²SCAN+rVV10 single point with band energies, 5 runs (15 atoms, 200 k-points, spin-polarised): from 83 s (bands at 55 k-points) to 5.0 min (bands at 320 k-points) on 16 vCPUs, summing to 12 min.", "BoltzTraP2, band interpolation and Boltzmann transport, 3 runs (15 atoms, 3 bands): from 2 s (28 irreducible k-points) to 2 s (146 irreducible k-points) on 4 vCPUs, summing to 6 s.", "Together these used 3.2 vCPU-hours."]}}